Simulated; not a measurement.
{"formula": "HfTiC", "space_group": "C2/m", "property": "orbital make-up of the electronic states", "method": {"name": "r²SCAN, with Löwdin's projections of the states", "program": "our DFT code", "known_error": "In our tests on 61 crystals, our DFT code and VASP agreed within 0.05 eV on a centre and 1 point on a share nine times in ten, but another choice of orbitals often changes a share by 10 to 60% of itself, and typically moves a centre by 0.1 eV, or by 0.3 for an early metal's d and 0.7 for a metal's p."}, "notes": ["Our DFT code projects the states on free atoms' orbitals, made orthogonal by Löwdin's method, and our own script averages over energy, so counts and shares are approximate.", "A shell's centre is the mean energy of the middle 80% of its filled states, over all its element's atoms, and its marks are the means around their 10% and 90% points. Its count includes its share of the bonds, so a formally empty shell has one too.", "Energies are from the Fermi level, and states are counted down to −17 eV. A shell may have gaps between its marks, so its centre is a mean and needn't be a level. Weight in a distant band can pull a mark far out, and the centre too.", "Densities of states are of both spins, and are converged to about 5%, except beside narrow peaks and in dips. Those at the Fermi level are averaged over about 0.1 eV, so beside a steep edge they take in its tail.", "The rest of the states lies in shells that aren't named, such as most elements' outer s, or in no orbital, as between the atoms. Most metals' empty p shells aren't projected on, so their neighbours' counts and shares take in part of that weight.", "These states are calculated without spin–orbit coupling, which would split Hf 5d."], "structure": {"cell": {"a": 10.294, "b": 3.173, "c": 5.544, "beta": 97.59}, "sites": [["Hf", "4i", 0.1225, 0, 0.3622], ["Ti", "4i", 0.3903, 0, 0.1382], ["C", "2a", 0, 0, 0], ["C", "2d", 0, 0.5, 0.5]], "relaxed_in": "r²SCAN", "starting_structure": "a calculated one from the Alexandria database"}, "values": {"filled_shells": {"Hf 5d": {"electrons_per_atom": 3.0, "centre_eV": -2.58, "lower_mark_eV": null, "upper_mark_eV": -0.6}, "Ti 3d": {"electrons_per_atom": 2.7, "centre_eV": -2.02, "lower_mark_eV": -5.8, "upper_mark_eV": -0.4}, "C 2p": {"electrons_per_atom": 3.4, "centre_eV": -3.66, "lower_mark_eV": -5.1, "upper_mark_eV": -2.3}}, "states_at_the_fermi_level_per_eV_per_atom": 0.56, "mean_states_per_eV_per_atom_in_ranges_from_the_fermi_level": {"−1.5 to 0 eV": 0.69, "−0.3 to 0 eV": 0.46, "0 to 0.3 eV": 0.74, "0 to 1.5 eV": 0.67}, "shares_at_the_fermi_level_percent": {"Ti 3d": 53, "Hf 5d": 36, "C 2p": 4, "the rest": 7}, "states_at_the_fermi_level_per_eV_per_atom_of_its_element": {"Hf 5d": 0.59, "Ti 3d": 0.89, "C 2p": 0.067}}, "ground_state": {"method": "r²SCAN", "program": "our DFT code", "energy_above_hull_meV_per_atom": 72, "magnetic_order": "none"}, "notes_on_the_results": {"notes": ["Part of Hf 5d lies far down, among the s bands, which pull its lower mark down to −7.7 eV, so that isn't given as a value.", "Within 1.5 eV of the Fermi level the density of states, per eV and atom and averaged over about 0.1 eV, is highest (1.00) at −1.10 eV. It stays above half of that from −1.83 to −0.43 eV, which reaches beyond those 1.5 eV. Within 1.5 eV of the Fermi level it is lowest (0.40) at −0.30 eV."]}, "run_times": {"this_property": ["Our DFT code, r²SCAN single point with density of states (6 atoms, 1,008 k-points, 5,808-point k-mesh for the density of states): 39 s on 16 vCPUs (AMD EPYC)."]}}